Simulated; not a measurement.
{"material": "amorphous SiO₂/largely crystalline HfO₂ with an oxide layer of 75% Ba and 25% Sr", "family": "dipole layers between amorphous silica and largely crystalline hafnia", "design": {"dopant": "Sr", "codopant": "Ba", "share": 75}, "added_cations_1e14_per_cm2": {"Ba": 5.44, "Sr": 1.81}, "method": "Learned potentials made this structure. NEP89 quenched the two films, and PET-MAD relaxed them, and then, with every mass set to 25 u, melted the middle of the stack at 5000 K, held it at 3200 K for 4.5 ps, cooled it to 1400 K in 9 ps and then to 100 K, and relaxed it. r²SCAN at 500 eV (PAW, Γ point, dipole correction) then relaxed it for up to 12 steps, towards 0.12 eV/Å. Atoms tagged 0 stayed where the potentials put them, and those tagged 2 moved as one body. The undoped stacks' and crystalline oxides' values were calculated beforehand in the DFT code, with the same PAW files. A threshold shift is the vacuum step of a blank, which is the same stack with a layer of HfO₂, less this stack's.", "check_against_measurements": "This method missed its check: for six elements, differences between mean shifts were 0.32 V off, where 0.25 was allowed and predicting no change gives 0.44. That supports a large change's direction, and not its size. The other quantities are unchecked. No measured shift was compared for Ba. Measured with Sr alone, in other stacks: the most negative of five caps of unknown dose (Kirsch et al., Applied Physics Letters, 2008), whose shifts were 0.25 to 0.6 V in size (Sivasubramani et al., VLSI Symposium 2007).", "limits": "There is no silicon channel, gate metal or fixed charge, and the layer was put at the interface by hand. The potentials have no explicit long-range electrostatics. PET-MAD's energies favour large dipoles more than r²SCAN's do, so it probably exaggerates differences between layers. The slab's free faces can set its gap. The melt's height is fixed by an assumed volume for each oxide, which the added thickness mostly repeats.", "note": "This is one small glass. Its step scatters from glass to glass by 0.6 to 1.2 V, depending on the layer, so only the mean of many is a prediction. A state's shares are as the DFT code divides it among the atoms, and another division would give other shares.", "zero_of_the_shifts": "The blank only adds HfO₂ to HfO₂, which should shift nothing, yet its vacuum step lies 0.26 ± 0.05 V from that of the stack with no layer, for an unknown cause. So the zero of these shifts is unsure by about that much, and those from the blank were mostly more negative than the measured ones.", "threshold_shift_of_all_cells_V": {"mean": -1.369, "standard_error": 0.078, "cells": 128, "mean_from_the_stack_with_no_layer": -1.104}, "r2SCAN": {"vacuum_step_hafnia_less_silica_eV": -1.093, "slab_gap_eV": 4.004, "highest_filled_state_shares": {"O": 0.92, "Si": 0.0, "Hf": 0.03, "Ba": 0.04, "Sr": 0.0}, "lowest_empty_state_shares": {"O": 0.51, "Si": 0.01, "Hf": 0.32, "Ba": 0.15, "Sr": 0.01}, "threshold_shift_V": 0.143, "largest_force_left_eV_per_angstrom": 0.11, "dopants": {"Ba": {"effective_coordination_number": 4.79, "oxygen_bond_angstrom": 2.633, "share_of_its_oxygens_on_Si": 0.39, "share_of_its_oxygens_on_Hf": 0.61}, "Sr": {"effective_coordination_number": 4.79, "oxygen_bond_angstrom": 2.489, "share_of_its_oxygens_on_Si": 0.4, "share_of_its_oxygens_on_Hf": 0.6}}, "Si_O_Si_bridges": 45, "oxygens_on_one_Si": 6, "O_O_bonds": 0}, "structure_from_the_learned_potentials": {"cell_angstrom": [10.5, 10.5, 29.0], "elements": "O O O O Si O O Si O O O Si O O Si O O Si O O O O O O O O O O Si O Si O Si O O Si O Si O O O O Si O Si O O Si O O Si Si Si O O Si O O O O O Si Si O Si Si O Si Si Si O O O O O O O O O O Hf Hf Hf Hf Hf O Hf O O Hf Hf O O O O O O O O Hf O O O Hf Hf O Hf O O Hf Hf O Hf O O Hf O O O O O O Hf O O Hf Hf Hf O O Hf Hf Hf O Hf O O O O O O O O O Ba Sr Ba O Ba O Sr Ba Ba O O O O O Ba O", "tags": "0100001010110000100011001011011001110111011010101010100011111110001101102121212122212111221212222211221212211112222121111221121121112222111112211111111111111111", "positions_angstrom": [[1.927, 1.31, 7.409], [6.766, 9.934, 11.571], [3.949, 4.829, 5.638], [0.362, 1.265, 5.288], [1.901, 1.433, 5.776], [4.692, 8.739, 5.154], [7.527, 6.394, 12.154], [2.369, 4.428, 5.768], [0.998, 1.358, 11.962], [0.579, 6.617, 7.211], [10.148, 6.195, 11.922], [7.575, 5.891, 10.596], [9.398, 4.539, 6.989], [5.057, 4.369, 7.838], [8.849, 8.543, 5.833], [2.846, 0.21, 5.261], [1.177, 9.234, 11.643], [0.757, 1.27, 8.525], [10.086, 7.746, 5.112], [2.122, 8.178, 5.632], [9.344, 10.205, 12.085], [8.633, 4.615, 10.685], [7.41, 8.107, 5.2], [7.438, 3.297, 8.214], [5.319, 2.85, 9.947], [5.612, 6.641, 6.447], [4.914, 7.916, 9.345], [2.468, 8.131, 9.757], [5.364, 5.053, 6.407], [0.606, 3.901, 11.637], [4.581, 2.738, 11.397], [6.166, 9.104, 7.272], [8.04, 3.655, 6.737], [2.976, 2.924, 11.186], [0.241, 5.209, 9.338], [8.896, 8.312, 9.013], [9.86, 1.13, 7.721], [0.432, 10.436, 12.472], [4.82, 1.158, 11.782], [0.873, 2.484, 9.554], [2.357, 2.89, 5.214], [8.407, 9.748, 9.58], [8.896, 6.133, 13.086], [6.804, 4.389, 5.926], [1.414, 2.621, 11.074], [1.598, 4.3, 7.223], [4.259, 9.218, 11.47], [5.981, 8.136, 5.964], [8.072, 1.658, 10.925], [1.528, 5.65, 5.013], [5.303, 10.361, 10.973], [9.491, 1.085, 6.133], [6.088, 3.878, 8.987], [8.904, 10.156, 5.682], [3.611, 9.394, 7.46], [0.962, 7.053, 5.694], [5.167, 3.59, 12.595], [10.394, 8.097, 9.574], [8.043, 7.085, 9.631], [1.047, 10.426, 9.369], [6.306, 5.191, 9.94], [8.18, 0.104, 10.961], [3.842, 7.838, 10.606], [8.875, 8.168, 7.407], [4.966, 9.235, 8.35], [0.256, 5.11, 7.727], [3.642, 6.755, 11.726], [10.211, 4.969, 10.831], [3.306, 9.262, 5.86], [1.149, 8.972, 10.026], [5.233, 10.488, 9.357], [8.444, 2.309, 5.913], [2.55, 6.604, 23.925], [2.619, 0.183, 20.427], [2.546, 1.355, 23.928], [8.172, 8.516, 18.691], [6.048, 9.044, 23.984], [9.436, 5.83, 20.238], [4.295, 1.394, 21.974], [5.869, 3.193, 16.775], [9.548, 5.233, 22.454], [4.298, 2.648, 23.558], [0.799, 7.896, 23.555], [0.763, 6.546, 19.848], [7.797, 7.897, 23.555], [6.129, 0.063, 20.301], [1.041, 1.444, 19.825], [1.012, 5.719, 17.994], [7.797, 1.397, 21.973], [0.798, 2.646, 23.556], [2.163, 3.988, 18.188], [2.548, 9.045, 23.987], [5.786, 2.61, 19.81], [0.8, 4.118, 22.167], [0.794, 1.396, 21.972], [2.548, 3.796, 23.985], [9.547, 6.601, 23.926], [7.795, 6.646, 21.971], [5.762, 7.821, 19.425], [6.277, 9.485, 18.338], [6.046, 6.603, 23.925], [9.548, 3.792, 23.979], [6.295, 9.51, 16.323], [2.55, 10.483, 22.459], [10.008, 9.527, 18.217], [6.048, 1.354, 23.928], [6.048, 5.233, 22.454], [3.046, 7.535, 18.626], [9.628, 0.113, 16.601], [7.63, 6.792, 19.738], [4.296, 1.178, 19.816], [7.798, 9.37, 22.168], [6.048, 10.483, 22.458], [9.548, 9.041, 23.979], [6.048, 3.795, 23.982], [7.663, 1.586, 19.835], [4.296, 6.644, 21.969], [7.38, 1.517, 14.928], [2.027, 3.034, 16.52], [4.378, 1.097, 15.159], [6.092, 5.412, 20.304], [4.298, 4.118, 22.168], [4.298, 7.895, 23.556], [7.375, 0.727, 18.054], [0.248, 8.14, 16.861], [7.798, 2.648, 23.556], [5.976, 1.221, 16.27], [6.237, 4.116, 18.503], [4.298, 9.368, 22.169], [2.488, 5.463, 20.354], [2.128, 7.401, 16.847], [4.234, 6.427, 19.727], [9.55, 10.483, 22.456], [0.802, 9.369, 22.169], [2.548, 5.232, 22.455], [7.797, 4.119, 22.167], [4.695, 0.324, 18.047], [0.402, 8.377, 19.623], [8.072, 3.226, 18.839], [9.54, 0.561, 20.068], [4.233, 4.931, 18.335], [9.548, 1.351, 23.928], [0.797, 6.644, 21.971], [1.083, 0.326, 18.241], [9.347, 6.036, 16.382], [7.521, 2.93, 12.861], [3.947, 3.918, 14.954], [2.895, 2.543, 19.425], [1.688, 7.213, 13.382], [8.802, 4.752, 13.899], [2.061, 0.489, 16.002], [9.472, 2.448, 16.782], [4.812, 9.226, 14.186], [2.895, 8.711, 15.594], [9.292, 7.294, 14.102], [0.676, 10.238, 14.014], [7.4, 5.773, 18.056], [2.35, 5.954, 15.55], [8.589, 9.667, 14.675], [0.48, 3.132, 18.934]]}, "structure_after_r2SCAN": {"cell_angstrom": [10.5, 10.5, 29.0], "elements": "O O O O Si O O Si O O O Si O O Si O O Si O O O O O O O O O O Si O Si O Si O O Si O Si O O O O Si O Si O O Si O O Si Si Si O O Si O O O O O Si Si O Si Si O Si Si Si O O O O O O O O O O Hf Hf Hf Hf Hf O Hf O O Hf Hf O O O O O O O O Hf O O O Hf Hf O Hf O O Hf Hf O Hf O O Hf O O O O O O Hf O O Hf Hf Hf O O Hf Hf Hf O Hf O O O O O O O O O Ba Sr Ba O Ba O Sr Ba Ba O O O O O Ba O", "tags": "0100001010110000100011001011011001110111011010101010100011111110001101102121212122212111221212222211221212211112222121111221121121112222111112211111111111111111", "positions_angstrom": [[1.927, 1.31, 7.409], [6.733, 9.936, 11.559], [3.949, 4.829, 5.638], [0.362, 1.265, 5.288], [1.901, 1.433, 5.776], [4.692, 8.739, 5.154], [7.488, 6.374, 12.136], [2.369, 4.428, 5.768], [0.98, 1.368, 11.963], [0.579, 6.617, 7.211], [10.102, 6.193, 11.896], [7.551, 5.874, 10.58], [9.398, 4.539, 6.989], [5.057, 4.369, 7.838], [8.849, 8.543, 5.833], [2.846, 0.21, 5.261], [1.17, 9.239, 11.615], [0.757, 1.27, 8.525], [10.086, 7.746, 5.112], [2.122, 8.178, 5.632], [9.322, 10.212, 12.018], [8.61, 4.6, 10.659], [7.41, 8.107, 5.2], [7.438, 3.297, 8.214], [5.299, 2.826, 9.923], [5.612, 6.641, 6.447], [4.902, 7.912, 9.328], [2.443, 8.101, 9.731], [5.364, 5.053, 6.407], [0.577, 3.902, 11.632], [4.556, 2.73, 11.372], [6.166, 9.104, 7.272], [8.04, 3.655, 6.737], [2.953, 2.939, 11.162], [0.233, 5.207, 9.333], [8.869, 8.304, 9.013], [9.86, 1.13, 7.721], [0.401, 10.433, 12.431], [4.76, 1.147, 11.756], [0.853, 2.485, 9.548], [2.357, 2.89, 5.214], [8.349, 9.735, 9.55], [8.857, 6.111, 13.062], [6.804, 4.389, 5.926], [1.393, 2.627, 11.068], [1.598, 4.3, 7.223], [4.22, 9.21, 11.429], [5.981, 8.136, 5.964], [8.011, 1.656, 10.868], [1.528, 5.65, 5.013], [5.269, 10.356, 10.958], [9.491, 1.085, 6.133], [6.08, 3.861, 8.983], [8.904, 10.156, 5.682], [3.611, 9.394, 7.46], [0.962, 7.053, 5.694], [5.163, 3.579, 12.56], [10.366, 8.101, 9.573], [8.021, 7.064, 9.609], [1.051, 10.418, 9.348], [6.282, 5.174, 9.93], [8.136, 0.104, 10.923], [3.819, 7.818, 10.581], [8.875, 8.168, 7.407], [4.966, 9.235, 8.35], [0.256, 5.11, 7.727], [3.63, 6.741, 11.705], [10.181, 4.963, 10.819], [3.306, 9.262, 5.86], [1.137, 8.962, 10.004], [5.221, 10.494, 9.342], [8.444, 2.309, 5.913], [2.511, 6.57, 23.848], [2.588, 0.141, 20.354], [2.507, 1.321, 23.851], [8.131, 8.456, 18.588], [6.009, 9.01, 23.907], [9.39, 5.779, 20.152], [4.256, 1.36, 21.897], [5.831, 3.146, 16.712], [9.509, 5.199, 22.377], [4.259, 2.613, 23.481], [0.76, 7.862, 23.479], [0.71, 6.501, 19.783], [7.758, 7.863, 23.478], [6.093, 0.012, 20.22], [1.015, 1.402, 19.748], [0.984, 5.702, 17.916], [7.758, 1.363, 21.896], [0.759, 2.612, 23.48], [2.124, 3.955, 18.125], [2.51, 9.011, 23.91], [5.75, 2.563, 19.75], [0.76, 4.084, 22.091], [0.755, 1.362, 21.895], [2.509, 3.762, 23.908], [9.508, 6.567, 23.849], [7.756, 6.612, 21.894], [5.73, 7.78, 19.358], [6.239, 9.434, 18.266], [6.007, 6.569, 23.849], [9.509, 3.758, 23.902], [6.26, 9.469, 16.244], [2.511, 10.449, 22.382], [9.956, 9.516, 18.136], [6.009, 1.32, 23.851], [6.009, 5.199, 22.378], [3.049, 7.507, 18.528], [9.628, 0.127, 16.522], [7.586, 6.745, 19.657], [4.259, 1.13, 19.747], [7.758, 9.336, 22.091], [6.009, 10.449, 22.381], [9.51, 9.007, 23.902], [6.01, 3.761, 23.906], [7.621, 1.537, 19.76], [4.257, 6.61, 21.892], [7.34, 1.476, 14.865], [1.984, 3.016, 16.452], [4.341, 1.071, 15.11], [6.054, 5.372, 20.224], [4.259, 4.084, 22.092], [4.258, 7.861, 23.479], [7.362, 0.667, 17.98], [0.199, 8.129, 16.77], [7.759, 2.613, 23.48], [5.94, 1.18, 16.219], [6.191, 4.063, 18.45], [4.259, 9.334, 22.092], [2.447, 5.425, 20.27], [2.079, 7.384, 16.782], [4.196, 6.387, 19.652], [9.51, 10.449, 22.379], [0.763, 9.335, 22.092], [2.509, 5.198, 22.379], [7.758, 4.085, 22.09], [4.68, 0.308, 17.964], [0.351, 8.323, 19.515], [8.029, 3.175, 18.766], [9.508, 0.514, 19.981], [4.197, 4.89, 18.262], [9.509, 1.317, 23.852], [0.758, 6.61, 21.894], [1.062, 0.273, 18.182], [9.307, 6.026, 16.355], [7.496, 2.902, 12.837], [3.896, 3.871, 14.903], [2.867, 2.484, 19.316], [1.642, 7.212, 13.353], [8.771, 4.725, 13.865], [2.008, 0.464, 15.962], [9.412, 2.459, 16.686], [4.765, 9.215, 14.138], [2.837, 8.697, 15.521], [9.242, 7.276, 14.07], [0.613, 10.216, 13.973], [7.346, 5.723, 17.976], [2.33, 5.947, 15.478], [8.551, 9.649, 14.634], [0.451, 3.1, 18.865]]}, "run_times": ["melt and quench of 2 cells with the learned potential PET-MAD, 64 runs (160 atoms): 3,698 to 8,943 s each on 4 vCPUs (AMD EPYC, Intel Xeon).", "r²SCAN relaxation, 128 runs (160 atoms): 133 to 767 s each on 16 vCPUs (AMD EPYC, Intel Xeon).", "HSE06 single point, 4 runs (160 atoms): 456 to 1,087 s each on 16 vCPUs (AMD EPYC, Intel Xeon)."]}